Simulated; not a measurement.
{"formula": "CuScSnSe3", "space_group": "P2_1/m", "property": "elastic stiffness", "method": {"name": "r²SCAN, from the stresses under strains of about 1% with the atoms relaxed, at 0 K", "program": "dft", "known_error": "In our tests of r²SCAN on semiconductors and insulators without moments, the bulk modulus was typically 6% from the measured one (167 crystals), and the shear modulus 4%, mostly too high (57)."}, "notes": ["The constants are the independent ones, in Voigt's notation, with x along a and y in the plane of a and b.", "The first three moduli are a polycrystal's, as Hill's means of Reuss's and Voigt's bounds, and they give the sound speeds and the Debye temperature. The hydrostatic bulk modulus is a single crystal's, in the limit of zero pressure. The minimum conductivity is Cahill's estimate of what vibrations alone would carry in the same solid fully disordered, at high temperature, and isn't the crystal's.", "An elastically stable crystal can still have unstable vibrations.", "The values leave out spin–orbit coupling.", "The remaining notes are on the crystal's structure and ground state.", "r²SCAN puts Cu's and Ag's filled d levels too high, so such a compound's gap is typically 0.6 to 1.1 eV too narrow, and can close."], "structure": {"cell": {"a": 4.007, "b": 10.184, "c": 6.933, "beta": 106.37}, "sites": [["Cu", "2e", 0.4325, 0.25, 0.9379], ["Sc", "2a", 0, 0, 0], ["Sn", "2e", 0.607, 0.25, 0.5147], ["Se", "2e", 0.0552, 0.25, 0.1539], ["Se", "4f", 0.3712, 0.0551, 0.7313]], "relaxed_in": "r²SCAN", "starting_structure": "a calculated one from the Alexandria database"}, "values": {"bulk_modulus_GPa": 42.7, "shear_modulus_GPa": 23.3, "young_modulus_GPa": 59.1, "poisson_ratio": 0.27, "elastically_stable": true, "elastic_constants_GPa": {"C11": 81.7, "C12": 15.2, "C13": 27.2, "C22": 91.9, "C23": 27.7, "C33": 72.8, "C44": 10.7, "C55": 31.1, "C66": 26.5, "C15": -5.1, "C25": -1.9, "C35": -3.9, "C46": 1.3}, "density_g_per_cm3": 5.68, "hydrostatic_bulk_modulus_GPa": 42.4, "bulk_modulus_bounds_GPa": [42.4, 43.0], "shear_modulus_bounds_GPa": [21.1, 25.4], "universal_anisotropy_index": 1.0, "bulk_over_shear_modulus": 1.83, "young_moduli_along_x_y_z_GPa": [70.8, 81.0, 57.9], "linear_compressibilities_along_x_y_z_per_TPa": [8.42, 7.13, 8.03], "longitudinal_sound_speed_km_per_s": 3.6, "transverse_sound_speed_km_per_s": 2.02, "mean_sound_speed_km_per_s": 2.25, "debye_temperature_K": 237, "minimum_lattice_thermal_conductivity_W_per_m_K": 0.53}, "ground_state": {"method": "r²SCAN", "program": "dft", "energy_above_hull_meV_per_atom": 37, "magnetic_order": "none"}, "run_times": {"this_property": ["r²SCAN relaxation in a fixed cell for the elastic constants, 9 runs (12 atoms, 180 k-points): from 14 s (3 steps) to 1.7 min (5 steps) on 16 vCPUs, summing to 7.2 min.", "r²SCAN single point for the elastic constants (12 atoms, 180 k-points): 12 s on 16 vCPUs (Intel Xeon).", "Together these used 2.0 vCPU-hours."]}}